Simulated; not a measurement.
{"formula": "Sr2PdGa10", "space_group": "I4/mmm", "property": "electric field gradients and quadrupole couplings", "method": {"name": "r²SCAN", "program": "our DFT code", "known_error": "In our tests on 74 crystals, 83 quadrupole couplings of various elements lay typically 10% from the measured ones, and within 25% four times in five, though small ones can be far off."}, "notes": ["The gradients are for atoms at rest. Vzz is the tensor's principal value of largest size. A coupling is the size of eQVzz/h, for the isotope's tabulated quadrupole moment Q (Stone, IAEA, INDC(NDS)-0833, 2021). A site's number counts its element's sites in the structure's order.", "The gradient at Pd is what is left of large parts that cancel. In our repeats of gradients over 0.3 × 10²¹ V/m² that passed our other checks, our DFT code's and VASP's sizes differed by over a quarter at 3 of 36 sites of Pd and 12 of 55 of Pt."], "caution": "Some of these results are doubtful; see the notes after them.", "structure": {"cell": {"a": 4.402, "c": 26.82}, "sites": [["Sr", "4e", 0, 0, 0.1476], ["Pd", "2a", 0, 0, 0], ["Ga", "4d", 0, 0.5, 0.25], ["Ga", "4e", 0, 0, 0.3032], ["Ga", "4e", 0, 0, 0.3965], ["Ga", "8g", 0, 0.5, 0.0504]], "relaxed_in": "r²SCAN", "starting_structure": "a guess, made by putting other elements into another crystal's structure, and relaxing or resizing it with learned potentials"}, "values": {"sites": {"Sr": {"Vzz_1e21_V_per_m2": 1.99, "asymmetry": 0.0, "isotope": "87Sr", "quadrupole_coupling_size_MHz": 14.7, "highest_NQR_line_MHz": 2.45}, "Pd": {"Vzz_1e21_V_per_m2": 0.87, "asymmetry": 0.0, "isotope": "105Pd", "quadrupole_coupling_size_MHz": 13.9, "highest_NQR_line_MHz": 4.18}, "Ga1": {"Vzz_1e21_V_per_m2": -5.8, "asymmetry": 0.0, "Vzz_axis": "along c", "isotope": "69Ga", "quadrupole_coupling_size_MHz": 24.0, "highest_NQR_line_MHz": 12.0}, "Ga2": {"Vzz_1e21_V_per_m2": -1.83, "asymmetry": 0.0, "Vzz_axis": "along c (towards a neighbouring Ga)", "isotope": "69Ga", "quadrupole_coupling_size_MHz": 7.55, "highest_NQR_line_MHz": 3.77}, "Ga3": {"Vzz_1e21_V_per_m2": -1.6, "asymmetry": 0.0, "Vzz_axis": "along c (towards a neighbouring Ga)", "isotope": "69Ga", "quadrupole_coupling_size_MHz": 6.61, "highest_NQR_line_MHz": 3.3}, "Ga4": {"Vzz_1e21_V_per_m2": 5.54, "asymmetry": 0.43, "Vzz_axis": "at right angles to c", "isotope": "69Ga", "quadrupole_coupling_size_MHz": 22.9, "highest_NQR_line_MHz": 11.8}}}, "ground_state": {"method": "r²SCAN", "program": "our DFT code", "energy_above_hull_meV_per_atom": 0, "magnetic_order": "none"}, "notes_on_the_results": {"notes": ["At Ga2, a coarser mesh of k-points changes the gradient by 11%.", "At Ga3, a coarser mesh of k-points changes the gradient by 9%.", "By Löwdin's projections, Ga1's p orbital along the axis of Vzz holds 0.76 electrons, and the two across it 0.61 each on average; Ga2's p orbital along the axis of Vzz holds 0.74 electrons, and the two across it 0.74 each on average; Ga4's p orbital along the axis of Vzz holds 0.57 electrons, and the two across it 0.72 each on average. These counts move charge from anions to cations, so they compare only between sites with like neighbours, and to about 0.03 electron. In our tests an imbalance of under 0.2 electron followed the gradient poorly.", "At Sr and Pd, a coarser mesh of k-points may change the gradient by up to a quarter, or by 0.04 × 10²¹ V/m² where it is small."]}, "run_times": {"this_property": ["Our DFT code, r²SCAN single point with electric field gradients (13 atoms, 800 k-points): 15 s on 16 vCPUs (AMD EPYC).", "Our DFT code, r²SCAN single point with electric field gradients (13 atoms, 400 k-points): 26 s on 4 vCPUs (AMD EPYC).", "Our DFT code, r²SCAN single point (13 atoms, 400 k-points): 39 s on 4 vCPUs (AMD EPYC).", "Together these used 8.3 vCPU-minutes."]}}